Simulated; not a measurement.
{"formula": "Rb2LiVCl6", "space_group": "C2/m", "property": "infrared spectrum", "method": {"name": "r²SCAN+U (U = 1 eV on V), from the harmonic vibrations at Γ and the Born charges, with those charges from Berry phases, and with the electronic permittivity in HSE06", "program": "dft", "known_error": "In our tests of r²SCAN on 200 measured infrared and Raman lines of 41 crystals, half of the frequencies were within 1.6% and nine in ten within 7%, soft ones worst, but no intensity was compared with a measurement; none of those tests was on a magnet."}, "notes": ["In our tests HSE06's electronic permittivity was 5% below the measured one in MnO, and 7 to 25% below PBEsol+U's in four oxides.", "By symmetry, the optical modes are 16Ag + 11Bg, seen in Raman spectra alone; and 12Au + 18Bu, seen in infrared spectra alone.", "Only a few kinds of bond are examined in naming a mode's motion, so it may also stretch others.", "The lines are at their harmonic, transverse frequencies. Stability away from Γ wasn't calculated. Intensities are areas, averaged over directions and for a mole of the formula as it's written. A relative one has the largest as 100, and is null where symmetry forbids the line. Brackets give the direction of the field that is absorbed. Only the main shares of the kinetic energy are given.", "The remaining notes are on the crystal's structure and ground state.", "In our tests on five chlorides and bromides, the gap in r²SCAN with a U was up to 1.5 eV too narrow.", "r²SCAN+U can choose the wrong magnetic order, or give one to a crystal that really has none.", "With a U, an order of the d orbitals can distort a crystal far more than it really does."], "caution": "The crystal's structure or ground state is in some doubt; see the notes after the results.", "structure": {"cell": {"a": 12.209, "b": 7.045, "c": 12.38, "beta": 109.17}, "sites": [["Rb", "4i", 0.1258, 0, 0.3775], ["Rb", "4i", 0.2916, 0, 0.8728], ["Li", "4i", 0.4132, 0, 0.2381], ["V", "2a", 0, 0, 0], ["V", "2d", 0, 0.5, 0.5], ["Cl", "4i", 0.1986, 0, 0.1208], ["Cl", "4i", 0.382, 0, 0.6219], ["Cl", "8j", 0.042, 0.2407, 0.8826], ["Cl", "8j", 0.1189, 0.2621, 0.6203]], "relaxed_in": "r²SCAN+U (U = 1 eV on V)", "starting_structure": "a calculated one from the Materials Cloud three-dimensional crystals database, as copied in the data set Massive Atomic Diversity"}, "values": {"infrared_active_lines": 30, "strongest_line_cm-1": 248, "its_intensity_km_per_mol": 562, "total_intensity_km_per_mol": 2168, "highest_polar_longitudinal_frequency_cm-1": 359, "lines": [{"frequency_cm-1": 28, "symmetry": "Ag", "relative_intensity": null, "raman_active": true, "kinetic_energy": "Cl 85%, Rb 15%", "motion": "turns VCl₆ groups"}, {"frequency_cm-1": 28, "symmetry": "Bg", "relative_intensity": null, "raman_active": true, "kinetic_energy": "Cl 90%", "motion": "turns VCl₆ groups"}, {"frequency_cm-1": 38, "symmetry": "Bg", "relative_intensity": null, "raman_active": true, "kinetic_energy": "Cl 100%", "motion": "turns VCl₆ groups"}, {"frequency_cm-1": 40, "symmetry": "Au (∥ b)", "relative_intensity": 0, "raman_active": false, "kinetic_energy": "Rb 49%, Cl 41%"}, {"frequency_cm-1": 41, "symmetry": "Bu (⊥ b)", "relative_intensity": 0, "raman_active": false, "kinetic_energy": "Rb 49%, Cl 40%"}, {"frequency_cm-1": 52, "symmetry": "Bu (⊥ b)", "relative_intensity": 1, "raman_active": false, "kinetic_energy": "Rb 93%"}, {"frequency_cm-1": 52, "symmetry": "Ag", "relative_intensity": null, "raman_active": true, "kinetic_energy": "Rb 99%"}, {"frequency_cm-1": 56, "symmetry": "Bg", "relative_intensity": null, "raman_active": true, "kinetic_energy": "Rb 82%, Cl 17%"}, {"frequency_cm-1": 57, "symmetry": "Ag", "relative_intensity": null, "raman_active": true, "kinetic_energy": "Rb 88%"}, {"frequency_cm-1": 59, "symmetry": "Bu (⊥ b)", "relative_intensity": 9, "raman_active": false, "kinetic_energy": "Rb 66%, Cl 26%"}, {"frequency_cm-1": 60, "symmetry": "Ag", "relative_intensity": null, "raman_active": true, "kinetic_energy": "Rb 91%"}, {"frequency_cm-1": 60, "symmetry": "Bg", "relative_intensity": null, "raman_active": true, "kinetic_energy": "Rb 95%"}, {"frequency_cm-1": 60, "symmetry": "Ag", "relative_intensity": null, "raman_active": true, "kinetic_energy": "Rb 93%"}, {"frequency_cm-1": 69, "symmetry": "Bg", "relative_intensity": null, "raman_active": true, "kinetic_energy": "Cl 100%", "motion": "turns VCl₆ groups"}, {"frequency_cm-1": 70, "symmetry": "Bu (⊥ b)", "relative_intensity": 9, "raman_active": false, "kinetic_energy": "Rb 54%, Cl 39%"}, {"frequency_cm-1": 70, "symmetry": "Au (∥ b)", "relative_intensity": 12, "raman_active": false, "kinetic_energy": "Rb 61%, Cl 31%"}, {"frequency_cm-1": 71, "symmetry": "Bu (⊥ b)", "relative_intensity": 5, "raman_active": false, "kinetic_energy": "Rb 57%, Cl 34%"}, {"frequency_cm-1": 72, "symmetry": "Au (∥ b)", "relative_intensity": 2, "raman_active": false, "kinetic_energy": "Rb 51%, Cl 40%"}, {"frequency_cm-1": 77, "symmetry": "Bg", "relative_intensity": null, "raman_active": true, "kinetic_energy": "Cl 87%", "motion": "turns VCl₆ groups"}, {"frequency_cm-1": 78, "symmetry": "Ag", "relative_intensity": null, "raman_active": true, "kinetic_energy": "Cl 87%", "motion": "turns VCl₆ groups"}, {"frequency_cm-1": 99, "symmetry": "Au (∥ b)", "relative_intensity": 0, "raman_active": false, "kinetic_energy": "Cl 100%", "motion": "bends VCl₆ groups"}, {"frequency_cm-1": 100, "symmetry": "Bu (⊥ b)", "relative_intensity": 1, "raman_active": false, "kinetic_energy": "Cl 74%, V 24%", "motion": "shifts VCl₆ groups"}, {"frequency_cm-1": 109, "symmetry": "Au (∥ b)", "relative_intensity": 0, "raman_active": false, "kinetic_energy": "Cl 100%", "motion": "bends VCl₆ groups"}, {"frequency_cm-1": 111, "symmetry": "Bu (⊥ b)", "relative_intensity": 0, "raman_active": false, "kinetic_energy": "Cl 97%", "motion": "bends VCl₆ groups"}, {"frequency_cm-1": 120, "symmetry": "Au (∥ b)", "relative_intensity": 0, "raman_active": false, "kinetic_energy": "Cl 99%", "motion": "bends VCl₆ groups"}, {"frequency_cm-1": 132, "symmetry": "Bu (⊥ b)", "relative_intensity": 2, "raman_active": false, "kinetic_energy": "Cl 99%", "motion": "bends VCl₆ groups"}, {"frequency_cm-1": 141, "symmetry": "Au (∥ b)", "relative_intensity": 2, "raman_active": false, "kinetic_energy": "Cl 98%", "motion": "bends VCl₆ groups"}, {"frequency_cm-1": 155, "symmetry": "Bg", "relative_intensity": null, "raman_active": true, "kinetic_energy": "Cl 98%", "motion": "bends VCl₆ groups"}, {"frequency_cm-1": 157, "symmetry": "Ag", "relative_intensity": null, "raman_active": true, "kinetic_energy": "Cl 99%", "motion": "bends VCl₆ groups"}, {"frequency_cm-1": 159, "symmetry": "Bu (⊥ b)", "relative_intensity": 13, "raman_active": false, "kinetic_energy": "Cl 45%, V 28%, Li 27%", "motion": "bends VCl₆ groups"}, {"frequency_cm-1": 159, "symmetry": "Ag", "relative_intensity": null, "raman_active": true, "kinetic_energy": "Cl 98%", "motion": "bends VCl₆ groups"}, {"frequency_cm-1": 161, "symmetry": "Bg", "relative_intensity": null, "raman_active": true, "kinetic_energy": "Cl 97%", "motion": "bends VCl₆ groups"}, {"frequency_cm-1": 164, "symmetry": "Au (∥ b)", "relative_intensity": 12, "raman_active": false, "kinetic_energy": "Cl 51%, Li 27%, V 22%", "motion": "bends VCl₆ groups"}, {"frequency_cm-1": 166, "symmetry": "Ag", "relative_intensity": null, "raman_active": true, "kinetic_energy": "Cl 99%", "motion": "bends VCl₆ groups"}, {"frequency_cm-1": 176, "symmetry": "Bu (⊥ b)", "relative_intensity": 3, "raman_active": false, "kinetic_energy": "Cl 80%, V 20%", "motion": "bends VCl₆ groups"}, {"frequency_cm-1": 177, "symmetry": "Ag", "relative_intensity": null, "raman_active": true, "kinetic_energy": "Cl 94%", "motion": "bends VCl₆ groups"}, {"frequency_cm-1": 179, "symmetry": "Au (∥ b)", "relative_intensity": 1, "raman_active": false, "kinetic_energy": "Cl 85%, V 15%", "motion": "bends VCl₆ groups"}, {"frequency_cm-1": 179, "symmetry": "Ag", "relative_intensity": null, "raman_active": true, "kinetic_energy": "Cl 54%, Li 46%"}, {"frequency_cm-1": 180, "symmetry": "Bu (⊥ b)", "relative_intensity": 14, "raman_active": false, "kinetic_energy": "Cl 66%, V 28%", "motion": "bends VCl₆ groups"}, {"frequency_cm-1": 185, "symmetry": "Bg", "relative_intensity": null, "raman_active": true, "kinetic_energy": "Li 51%, Cl 49%"}, {"frequency_cm-1": 203, "symmetry": "Bu (⊥ b)", "relative_intensity": 12, "raman_active": false, "kinetic_energy": "Cl 80%, V 18%", "motion": "bends VCl₆ groups"}, {"frequency_cm-1": 209, "symmetry": "Ag", "relative_intensity": null, "raman_active": true, "kinetic_energy": "Cl 98%", "motion": "stretches V–Cl antisymmetrically"}, {"frequency_cm-1": 209, "symmetry": "Bg", "relative_intensity": null, "raman_active": true, "kinetic_energy": "Cl 99%", "motion": "stretches V–Cl antisymmetrically"}, {"frequency_cm-1": 215, "symmetry": "Bu (⊥ b)", "relative_intensity": 19, "raman_active": false, "kinetic_energy": "Li 53%, Cl 44%"}, {"frequency_cm-1": 215, "symmetry": "Au (∥ b)", "relative_intensity": 22, "raman_active": false, "kinetic_energy": "Li 56%, Cl 41%"}, {"frequency_cm-1": 238, "symmetry": "Bg", "relative_intensity": null, "raman_active": true, "kinetic_energy": "Cl 58%, Li 42%", "motion": "stretches V–Cl antisymmetrically"}, {"frequency_cm-1": 240, "symmetry": "Ag", "relative_intensity": null, "raman_active": true, "kinetic_energy": "Cl 55%, Li 44%"}, {"frequency_cm-1": 248, "symmetry": "Bu (⊥ b)", "relative_intensity": 100, "raman_active": false, "kinetic_energy": "Li 58%, Cl 38%"}, {"frequency_cm-1": 282, "symmetry": "Bu (⊥ b)", "relative_intensity": 60, "raman_active": false, "kinetic_energy": "V 58%, Cl 42%", "motion": "stretches V–Cl antisymmetrically"}, {"frequency_cm-1": 283, "symmetry": "Ag", "relative_intensity": null, "raman_active": true, "kinetic_energy": "Cl 76%, Li 24%", "motion": "stretches V–Cl symmetrically"}, {"frequency_cm-1": 294, "symmetry": "Ag", "relative_intensity": null, "raman_active": true, "kinetic_energy": "Cl 94%", "motion": "stretches V–Cl symmetrically"}, {"frequency_cm-1": 298, "symmetry": "Au (∥ b)", "relative_intensity": 60, "raman_active": false, "kinetic_energy": "V 63%, Cl 36%", "motion": "stretches V–Cl antisymmetrically"}, {"frequency_cm-1": 312, "symmetry": "Bu (⊥ b)", "relative_intensity": 11, "raman_active": false, "kinetic_energy": "V 51%, Cl 32%, Li 17%", "motion": "stretches V–Cl antisymmetrically"}, {"frequency_cm-1": 324, "symmetry": "Au (∥ b)", "relative_intensity": 10, "raman_active": false, "kinetic_energy": "V 56%, Cl 31%", "motion": "stretches V–Cl antisymmetrically"}, {"frequency_cm-1": 331, "symmetry": "Ag", "relative_intensity": null, "raman_active": true, "kinetic_energy": "Li 65%, Cl 34%"}, {"frequency_cm-1": 337, "symmetry": "Bu (⊥ b)", "relative_intensity": 6, "raman_active": false, "kinetic_energy": "V 50%, Cl 30%, Li 20%", "motion": "stretches V–Cl antisymmetrically"}, {"frequency_cm-1": 359, "symmetry": "Bu (⊥ b)", "relative_intensity": 0, "raman_active": false, "kinetic_energy": "V 56%, Cl 34%", "motion": "stretches V–Cl antisymmetrically"}]}, "ground_state": {"method": "r²SCAN+U", "program": "dft", "energy_above_hull_meV_per_atom": 0, "magnetic_order": "ferromagnetic", "kind_of_order_is_decided_in_this_method": false}, "notes_on_the_results": {"notes": ["The Born charges, as means over directions and each element's atoms, are 1.29 for Rb, 1.30 for Li, 3.01 for V and −1.15 for Cl. A line's dipole needn't follow from the mean Born charges, since their principal values run from −2.13 to −0.68 for Cl.", "The remaining notes are on the crystal's structure and ground state.", "The crystal's structure is within 0.1 Å of space group R-3m.", "The crystal's relaxation began in space group R-3m with 20 atoms in the primitive cell, and didn't keep that symmetry.", "The magnetic order is undecided, since the lowest states are too close to rank with confidence. The spins lie 7.0 Å or more apart and hardly couple, so they would be paramagnetic at all but the lowest temperatures.", "The gap depends on the order: in r²SCAN+U and on the same k-points, another state, with opposed spins and no net moment, has a gap that is 0.10 eV wider."]}, "run_times": {"this_property": ["r²SCAN+U finite-difference Γ-point phonons with their ground state (20 atoms, 64 k-points, spin-polarised): 89 min on 16 vCPUs (Intel Xeon).", "r²SCAN+U single point with Berry-phase polarisation, 37 runs (20 atoms, 108 k-points, spin-polarised): 26 s to 3.3 min each on 16 vCPUs, summing to 46 min.", "HSE06 single point (20 atoms, 18 k-points, spin-polarised): 4.9 min on 16 vCPUs (AMD EPYC).", "HSE06 DFPT permittivity and Born charges with their ground state (20 atoms, 18 k-points, further k-points of its own for the field's response, spin-polarised): 5.3 min on 32 vCPUs (AMD EPYC).", "Together these used 40 vCPU-hours."]}}